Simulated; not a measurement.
{"title": "Selective deposition: a molecule's loss from a full layer of CF₃COOH [trifluoroacetic acid] on bare Mo(110), by heat", "notation": "A star marks what is bound to the surface. Where an atom or a bond is called the face's, it may be the layer's.", "scope": "Only a few sorts of loss were searched, and “the by-product” is whatever leaves the layer. The molecule's going back as it came isn't among them. What a scission leaves on the metal wasn't followed further. No other isomer of what leaves was searched.", "series": [{"series": "Selective deposition: a molecule's loss from a layer of CF₃COOH [trifluoroacetic acid] on each surface, by heat", "what_changes": "the surface"}, {"series": "Selective deposition: a molecule's loss from a layer of each inhibitor on bare Mo(110), by heat", "what_changes": "the inhibitor"}], "method": {"slab": "The slab was cut from the bulk crystal, with 4 atomic layers. The lowest 2 are held at the bulk's places. Its pattern was then repeated in a wider cell. It carries a layer of C₂OF₃ and O from CF₃COOH, held by C–Mo and O–Mo bonds (CF₃COOH → C₂OF₃* + O* + ½ H₂), with 6 in the cell, or 3.9 per nm². Learned potentials proposed that packing, and it's full by our own criterion. For each sort of loss up to three molecules were tried, from the half that the potential finds better held (or the nearest pairs, for a disulfide), and the easiest is given. A weaker one may go sooner, and the last ones later. For this record DFT relaxed all but the 44 held atoms of the slab's 130 (Mo₈₈C₁₂O₁₂F₁₈), in a periodic cell of 12.96 by 13.34 Å at 117° (1.54 nm²) that is 25 Å high.", "dft": "Plane-wave PAW DFT, with a cutoff of 570 eV (around which the plane waves fade out), a 2×2 mesh of k-points shifted from Γ by 0.5 and 0.5 of a step, Gaussian smearing of 0.2 eV and a dipole correction. Structures were converged on r²SCAN+rVV10's own forces, to 0.03 eV/Å unless a doubt says otherwise, by our optimiser, in which a learned potential only chooses the next point. Each energy is then a single point with a search for lower electronic states, magnetic ones included. The values in optB88-vdW, rev-vdW-DF2 and RPBE are such single points on r²SCAN+rVV10's structures, and not those methods' own minima or saddles. RPBE has no dispersion term, so can put a state that dispersion binds, as it does a large adsorbed molecule, far too high.", "search_for_reactions": "The sorts of reaction were chosen by rule, from the molecule's groups and the face's sites. Each was searched with the potential PET-MAD (PET-MAD-S 1.6, learned from r²SCAN without spin), with D3(BJ) added, from many conformers at a few sites of each kind, by climbing from half-made bonds and by driving them. DFT followed the likeliest paths of the likeliest sorts, going by their tops and by how firmly their products are held. A product is its own path's, and a lower one may lie at another site. A saddle has a negative curvature in DFT, and was followed down on both sides. No barrier was searched for between the layer and a path's own start. A lower path, or another reaction altogether, may exist.", "warnings": "The optimiser's points go through the program's interface for dynamics, which can warn of a trajectory's energy whenever the search jumps to an unrelated structure. A real change of electronic state at a given structure shows against its single point, and is then listed as a doubt.", "states": "All of these are r²SCAN+rVV10's, unless a key names another method. An atom's number is its place in the cell, and a bonded neighbour is any atom within about 1.3 times the sum of the covalent radii, which at a saddle can be a mere contact. Energies count from the surface before the step, with any arriving gas far away. An imaginary wavenumber is from DFT's curvature along a direction that the optimiser's model gave, so its size is a lower limit. The dipole is the whole cell's, and is positive where its positive end is on top. Lists of vibrations hold the other atoms still, and so can give a smaller imaginary one. Positions are those of the molecule and the atoms that hold it, with the vacuum along +z."}, "known_errors": ["This method's transition states missed our check against measurements: r²SCAN+rVV10 put 18 of 19, mostly of small molecules on silicon and metals, lower against the gas than experiments do, and was off by 0.38 eV on average (76% of their mean size, or 3.7 decades in a rate at 250 °C), and rev-vdW-DF2 by 0.30 eV (59%). A second check judged r²SCAN+rVV10's mean errors by pass marks that we fixed beforehand. Its measurements are mostly of small molecules, and its desorptions mostly of weakly bound ones, near 200 K. The 55 free-energy barriers to desorption from metals were 22% off, mostly too high, which passes, but is no better than guessing one value for all (rev-vdW-DF2 was 30% off, mostly too low, and misses). Without Au and Ag r²SCAN+rVV10's error is 32%, which would miss. The 31 on bare oxides and graphite were 18% off, which passes (rev-vdW-DF2 was 29% off, and misses). The 20 prefactors of desorption were 1.5 decades off, mostly too high, which only just passes, but is no better than guessing one value for all. The 16 free-energy barriers to a first reaction on metals were 26% off, mostly too low, which misses (rev-vdW-DF2 was 26% off, mostly too low, and misses). The 14 free-energy barriers to a layer's decomposition on metals were 51% off, mostly too high, which misses, and is no better than guessing one value for all (rev-vdW-DF2 was 50% off, and misses). The worst was four times too high, in a perfect layer that left its fragments no free site, and 3 more layers gave no value. The 10 chances that a precursor reacts at a collision were 4.2 decades off, too high in 8, which misses, and is no better than guessing one value for all (rev-vdW-DF2 was 4.0 decades off, too high in 8, and misses). About half of those references are our estimates from the dose that saturates a face, whereas the calculation is for its best site. The 12 chances that H₂ or CH₄ reacts at a collision with a metal were 1.6 decades off, too high in 12, which passes (rev-vdW-DF2 was 1.0 decades off, too high in 10, and passes). The 43 full layers' densities were 27% off, which misses. On metals the outcome was right for 42 of 43 molecules that react on heating, and 18 of 27 that leave whole, which misses. Another 5 of its slowest cases hadn't ended. No rate was checked for a precursor of Mo, Ru or Hf, on a native oxide, or for any precursor on a layer.", "Outside the rates, energies are electronic ones, extrapolated to no smearing, with no zero-point, thermal or entropy terms and no spin–orbit coupling. They hold for this slab and coverage, and the slab's size wasn't varied for this case.", "The layer is one small, perfect patch, and its neighbours' rearranging adds noise to every energy. A molecule beside a gap, a step or an earlier loss may go much sooner. One that has made further bonds to the face or to its neighbours, which this layer leaves out, may go much later.", "These are calculated steps on ideal slabs, and no forecast of whether or where a film grows, even where the methods agree. A rule that we built on such steps called 22 of 50 published cases of selective deposition rightly (44%), where always saying “no selectivity” gets 25."], "doubts": ["An acid's layer on a metal may also decompose by C–O or C–F scission, which wasn't searched, and so may go far sooner than this.", "Some of these results are doubtful; see the notes after them."], "reactions": [{"sort": "C–C scission", "equation": "C₂F₃O* → CF₃* + CO*", "reacting_bonds": {"where_the_path's_search_began": "with the C brought to a Mo atom bonded to one C, ten Mo and one O, for the first molecule that was tried", "bonds_to_break": ["C97–C98"], "pairs_that_the_search_drew_together": ["C98–Mo84"]}, "outcome": "One saddle was found on the path.", "values": [{"quantity": "energy of the highest saddle, from the surface before it", "eV": {"r²SCAN+rVV10": 1.89, "optB88-vdW": 1.79, "rev-vdW-DF2": 1.8, "RPBE": 1.87}, "agreement": "The slab's 3 methods with dispersion agree on the sign, and span 0.10 eV, or 5% of r²SCAN+rVV10's value. RPBE, without dispersion, has the same sign as r²SCAN+rVV10."}, {"quantity": "reaction energy with all the products on the surface, from the surface before it", "eV": {"r²SCAN+rVV10": 1.37, "optB88-vdW": 1.33, "rev-vdW-DF2": 1.37, "RPBE": 1.57}, "agreement": "The slab's 3 methods with dispersion agree on the sign, and span 0.04 eV, or 3% of r²SCAN+rVV10's value. RPBE, without dispersion, has the same sign as r²SCAN+rVV10."}], "states": [{"state": "the path's start", "is": "a minimum", "energy_eV": 0.0, "lengths_Å": {"C97–C98": 1.51, "C98–Mo84": 3.1}}, {"state": "the saddle", "is": "a saddle", "energy_eV": 1.89, "lengths_Å": {"C97–C98": 2.16, "C98–Mo84": 2.55}, "imaginary_wavenumber_per_cm": 241, "bonded_neighbours_Å": {"Mo84": "O116 2.05, C97 2.22, C98 2.55, 10 Mo at 2.70 to 3.36", "C97": "O96 1.30, Mo79 2.02, Mo83 2.17, Mo84 2.22, Mo78 2.69", "C98": "F100 1.33, F99 1.33, F101 1.35, Mo84 2.55"}, "bader_charges_e": {"Mo84": 0.71, "C97": 0.08, "C98": 1.79}, "work_function_eV": 6.1, "dipole_e_Å": -1.09}, {"state": "the path's end", "is": "a minimum", "energy_eV": 1.37, "lengths_Å": {"C97–C98": 2.69, "C98–Mo84": 2.23}, "bonded_neighbours_Å": {"Mo84": "O116 2.08, C97 2.13, C98 2.23, 10 Mo at 2.73 to 3.43", "C97": "O96 1.30, Mo79 2.03, Mo84 2.13, Mo83 2.13, Mo78 2.69", "C98": "F100 1.35, F99 1.35, F101 1.36, Mo84 2.23"}, "bader_charges_e": {"Mo84": 0.9, "C97": -0.01, "C98": 1.58}, "work_function_eV": 6.29, "dipole_e_Å": -1.25}], "vibrations_at_its_top": {"method": "r²SCAN+rVV10, harmonic, with imaginary wavenumbers written as negative", "moving_atoms": "C2F2Mo", "zero_point_energy_less_the_reactants_eV": -0.06, "wavenumbers_per_cm": [1128, 1045, 1006, 872, 633, 515, 425, 359, 353, 223, 201, 164, 158, 103, -207]}, "positions_Å": {"the saddle": "Mo78 11.41 7.60 12.87; Mo79 11.05 4.74 12.62; Mo83 8.77 7.00 12.52; Mo84 8.35 4.32 12.95; O96 9.89 6.88 14.42; C97 9.81 5.69 13.91; C98 8.68 4.70 15.45; F99 9.81 4.53 16.13; F100 8.05 5.76 15.93; F101 7.91 3.62 15.69", "the path's end": "Mo78 11.40 7.59 12.87; Mo79 11.06 4.74 12.62; Mo83 8.76 6.97 12.51; Mo84 8.39 4.32 13.05; O96 9.93 6.87 14.40; C97 9.79 5.69 13.88; C98 8.41 3.81 15.22; F99 9.55 3.20 15.63; F100 8.28 4.91 15.99; F101 7.38 3.00 15.59"}}], "rates": {"about": "Rates are by transition-state theory, from each named method's energies on r²SCAN+rVV10's structures, with a value for each temperature. The spread is the range of the methods' logarithms. rev-vdW-DF2 and optB88-vdW are close kin, so their agreement shows little. Gases are ideal, with their translation, rigid rotation, symmetry number and spin. Calculated vibrations are r²SCAN+rVV10's harmonic ones, of the whole molecule and of the surface's light atoms that it engages. A small imaginary one counts as real, and any under 50 cm⁻¹ is raised to that. Estimated vibrations come from a rule of ours, which turns a gas's rigid motions into soft vibrations and is fitted to calculated ones, so their prefactors are only typical ones. On 919 calculated states, most of them outside that fit, it misses the free energy's thermal part by 12% on average (about 13-fold in a rate at 280 °C), and by far more with bulky ligands, so it's shifted to match a like calculated state where there is one. “At once” marks a constant over kT/h, about 10¹³ s⁻¹, where this theory fails and no spread is given. A reaction's rate is how fast an unreacted site is converted for good, if that were its only reaction. A product can fall back until its by-product leaves, or until a further step uses it up, which is assumed to take a second. Only the time that a site spends unreacted is counted, so a rate can exceed that step's. Tunnelling, other conformers and a weakly bound molecule's free gliding are left out, so the spread isn't the whole error. These are single steps on an ideal face, and not rates of growth.", "celsius": [150, 250, 350, 450], "reactions": [{"equation": "C₂F₃O* → CF₃* + CO*", "note": "By r²SCAN+rVV10 at 150 °C its product mostly falls back, so its rate rests on the assumed further step, and would be higher if that is quicker, as when its parts move apart on the metal or one of them desorbs.", "vibrations": "calculated and estimated", "over_its_transition_state": {"log10_prefactor_per_second_at_250_C": 13.1, "arrhenius_activation_energy_eV_at_250_C": {"r²SCAN+rVV10": 1.86, "rev-vdW-DF2": 1.78, "optB88-vdW": 1.77}, "log10_rate_constant_per_second": {"r²SCAN+rVV10": [-9.1, -4.8, -1.9, 0.1], "rev-vdW-DF2": [-8.1, -4.0, -1.3, 0.7], "optB88-vdW": [-7.9, -3.9, -1.2, 0.8], "spread": [1.2, 0.9, 0.7, 0.7]}}, "log10_reverse_rate_constant_per_second": {"r²SCAN+rVV10": [6.8, 8.1, 9.0, 9.6], "rev-vdW-DF2": [7.8, 8.9, 9.6, 10.2], "optB88-vdW": [7.4, 8.5, 9.3, 9.9], "spread": [1.0, 0.8, 0.6, 0.6]}, "log10_rate_of_first_reaching_its_product_per_site_per_second": {"r²SCAN+rVV10": [-9.1, -4.8, -1.9, 0.1], "rev-vdW-DF2": [-8.1, -4.0, -1.3, 0.7], "optB88-vdW": [-7.9, -3.9, -1.2, 0.8], "spread": [1.2, 0.9, 0.7, 0.7]}, "log10_rate_per_site_per_second": {"r²SCAN+rVV10": [-15.9, -12.9, -10.9, -9.5], "rev-vdW-DF2": [-15.9, -12.9, -10.9, -9.5], "optB88-vdW": [-15.3, -12.5, -10.5, -9.1], "spread": [0.6, 0.4, 0.4, 0.4]}}]}, "notes_on_the_results": {"doubts": ["In C₂F₃O* → CF₃* + CO* nothing was followed to the gas. Its products lie where the path ended, which may be far above their lowest places. So the molecule may decompose nearly as fast as it crosses that top."]}, "run_times": ["r²SCAN+rVV10 relaxation, with the learned potential PET-MAD choosing the steps, 2 runs (130 atoms): 291 to 478 s each on 16 vCPUs (AMD EPYC, Intel Xeon).", "r²SCAN+rVV10 single point, with a search for lower electronic states, 5 runs (130 atoms): 1,080 to 1,909 s each on 16 vCPUs (AMD EPYC, Intel Xeon).", "search for the step's paths with the learned potential PET-MAD and D3(BJ) (130 atoms): 1,112 s on 32 vCPUs (AMD EPYC).", "r²SCAN+rVV10 search for saddles and their ends in the DFT code, with the learned potential PET-MAD choosing the steps (130 atoms): 1,806 s on 16 vCPUs (AMD EPYC).", "rev-vdW-DF2 single point, with a search for lower electronic states (130 atoms): 695 s on 16 vCPUs (AMD EPYC).", "optB88-vdW single point, with a search for lower electronic states (130 atoms): 2,571 s on 16 vCPUs (Intel Xeon).", "RPBE single point, with a search for lower electronic states (130 atoms): 1,676 s on 16 vCPUs (Intel Xeon).", "rev-vdW-DF2 single points on 2 structures in the DFT code, with a search for lower electronic states (130 atoms): 1,522 s on 16 vCPUs (AMD EPYC).", "optB88-vdW single points on 2 structures in the DFT code, with a search for lower electronic states (130 atoms): 4,301 s on 16 vCPUs (Intel Xeon).", "RPBE single points on 2 structures in the DFT code, with a search for lower electronic states (130 atoms): 1,010 s on 16 vCPUs (AMD EPYC).", "r²SCAN+rVV10 force constants by finite differences in the DFT code, 2 runs (130 atoms): 2,415 to 3,643 s each on 16 vCPUs (Intel Xeon)."]}